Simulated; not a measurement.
{"formula": "EuPd2Cu3", "space_group": "P6/mmm", "property": "electric field gradients and quadrupole couplings", "method": {"name": "r²SCAN", "program": "our DFT code", "known_error": "In our tests on 74 crystals, none a known magnet or with a U, 83 quadrupole couplings lay typically 10% from the measured ones, but small ones can be far off, and in four salts with nearly degenerate d orbitals Fe's Mössbauer splittings were mostly 1.6 to 3 times too large."}, "notes": ["The gradients are for atoms at rest. Vzz is the tensor's principal value of largest size. A coupling is the size of eQVzz/h, for the isotope's tabulated quadrupole moment Q (Stone, IAEA, INDC(NDS)-0833, 2021).", "Spin–orbit coupling is left out, which can move the gradients at and beside Eu. In our tests it moved some heavy elements' by next to nothing, and Bi's in Bi₂Se₃ by over half.", "The gradient at Pd is what is left of large parts that cancel. In our repeats of gradients over 0.3 × 10²¹ V/m² that passed our other checks, our DFT code's and VASP's sizes differed by over a quarter at 3 of 36 sites of Pd and 12 of 55 of Pt.", "We haven't compared a gradient at Eu with measurement, so the known error doesn't cover it.", "The gradients are those of the magnetic state, whose order, uneven filling of the orbitals or slight distortion can give a site a gradient or an asymmetry that the structure's symmetry forbids. Where it makes a site's atoms differ, the largest is given. An NQR line leaves out the hyperfine field of that order, which would split it.", "The remaining notes are on the crystal's structure and ground state.", "r²SCAN puts Eu's filled 4f levels too high, which narrows the gap of a compound of divalent Eu or closes it, and its volume can be 5% too small. It also binds trivalent Eu too weakly, by about 0.6 eV for each Eu atom beyond its usual error, in our test against measurement.", "r²SCAN can choose the wrong magnetic order in a metal."], "caution": "Some of these results are doubtful; see the notes after them.", "structure": {"cell": {"a": 5.172, "c": 4.236}, "sites": [["Eu", "1a", 0, 0, 0], ["Pd", "2c", "1/3", "2/3", 0], ["Cu", "3g", 0.5, 0, 0.5]], "relaxed_in": "r²SCAN", "starting_structure": "a calculated one from the Materials Project"}, "values": {"sites": {"Eu": {"Vzz_1e21_V_per_m2": 12.0, "asymmetry": 0.0, "isotope": "151Eu", "quadrupole_coupling_size_MHz": 261, "highest_NQR_line_MHz": 78.4}, "Pd": {"Vzz_1e21_V_per_m2": -6.94, "asymmetry": 0.0, "isotope": "105Pd", "quadrupole_coupling_size_MHz": 111, "highest_NQR_line_MHz": 33.2}, "Cu": {"Vzz_1e21_V_per_m2": 5.04, "asymmetry": 0.43, "Vzz_axis": "at right angles to c", "isotope": "63Cu", "quadrupole_coupling_size_MHz": 26.8, "highest_NQR_line_MHz": 13.8}}}, "ground_state": {"method": "r²SCAN", "program": "our DFT code", "energy_above_hull_meV_per_atom": 28, "magnetic_order": "ferromagnetic", "kind_of_order_is_decided_in_this_method": false}, "notes_on_the_results": {"notes": ["By Löwdin's projections, Cu's d orbitals hold 9.76 electrons, and dxy + dx²−y² − (dxz + dyz)/2 − dz² is −0.03, with z along the axis of Vzz. These counts move charge from anions to cations, so they compare only between sites with like neighbours, and to about 0.03 electron. A positive imbalance makes Vzz more positive, but uneven p orbitals, which aren't counted, often outweigh it.", "At Eu and Pd, a coarser mesh of k-points may change the gradient by up to a quarter, or by 0.04 × 10²¹ V/m² where it is small.", "The remaining notes are on the crystal's structure and ground state.", "The crystal lies 28 meV per atom above another structure of this formula, one built by analogy with a form of LaCu₃Al₂, in space group Cmmm.", "The magnetic order is undecided, since the lowest states are too close to rank with confidence."]}, "run_times": {"this_property": ["Our DFT code, r²SCAN single point with electric field gradients (6 atoms, 4,864 k-points, spin-polarised): 2.0 min on 16 vCPUs (Intel Xeon).", "Our DFT code, r²SCAN single point with electric field gradients (6 atoms, 2,160 k-points, spin-polarised): 93 s on 4 vCPUs (Intel Xeon).", "Our DFT code, r²SCAN single point (6 atoms, 1,200 k-points, spin-polarised): 2.8 min on 4 vCPUs (Intel Xeon).", "Together these used 49 vCPU-minutes."]}}